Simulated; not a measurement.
{"formula": "CaF2", "space_group": "Fm-3m", "property": "a dopant's or impurity's charge states, levels and formation energy", "of": {"defect": "Si on Ca's site"}, "series": ["Guests on Ca's site in CaF2 (Fm-3m)", "Si on Ca's site in different crystals"], "results": {"r²SCAN": {"method": {"name": "r²SCAN supercell at one k-point, searched from several starting structures in PBEsol, corrected for its size, and set against HSE06's band edges, with the energies of the states that are stable or nearly so from a larger supercell of 117 atoms", "program": "VASP 6.6.1 for the supercells and the alignment of the band edges, and our DFT code for the host's permittivities, gap in HSE06 and competing phases, with our own scripts for the search, the relaxations and the size correction", "known_error": "As it's run here, against 16 measured levels of s and p elements on a site (12 in Si or Ge), this method was 0.09 eV off on average, or 7% of the gap (34% at worst), where guessing mid-gap is 31% off. That passed our mark. It gave no value for 2 more. The tests of the method as it's run here weren't blind: the calculation, and our rules for which values count, were refined after results on those cases had been seen, though nothing was fitted to them. Formation energies were checked only for 8 interstitial 3d metals in Si, and were 0.43 eV (16%) from measured ones on average, and mostly too low.", "formation_energies": "They are VASP's, all lowered by 0.34 eV, which is our DFT code's difference from it on single points at a charge of +2, each with its own elements. That is because VASP's PAW files here are lighter. At a charge of 0 the shifted energy still lies about 0.28 eV below our DFT code's. The codes' difference can change with the guest's valence and bonds, so at another charge most of that shift may not apply."}, "values": {"host_band_gap_in_HSE06_eV": 9.44, "stable_charges": null, "transition_levels": [{"charges": "+2/0", "above_valence_band_eV": 6.08, "below_conduction_band_eV": 3.36}, {"charges": "0/-1", "above_valence_band_eV": 7.8, "below_conduction_band_eV": 1.65}, {"charges": "-1/-2", "above_valence_band_eV": null, "below_conduction_band_eV": null}, {"charges": "-2/-3", "above_valence_band_eV": null, "below_conduction_band_eV": null}, {"charges": "-3/-4", "above_valence_band_eV": 9.19, "below_conduction_band_eV": 0.26}], "formation_energy_with_fermi_level_at_valence_band_top_eV": {"+2": -8.8, "+1": -1.77, "0": 3.37, "-1": 11.16, "-2": null, "-3": 27.48, "-4": 36.67}, "formation_energy_with_fermi_level_in_mid_gap_eV": 0.64, "growth_for_these_energies": {"favours_the_defect": "most", "chemical_potentials_from_elements_at_0_K_eV": {"Si": 0.0, "Ca": -4.0}, "in_equilibrium_with": ["elemental Si", "solid CaSiF₆ (structure by analogy)"]}, "unpaired_electrons": {"+2": 0, "0": 0, "-1": 1, "-2": 0, "-3": 1, "-4": 0}, "capture_of_a_carrier": {"charge_before": -1, "captures": "hole", "zero_phonon_line_eV": 7.8, "relaxation_energy_eV": 2.39, "mean_phonon_energy_meV": 36, "huang_rhys_factor": 66.8, "classical_barrier_to_nonradiative_capture_eV": 3.06, "emission_peak_if_radiative_eV": 5.41, "emission_width_at_300_K_eV": 0.89}}, "bader_charges": {"method": "Bader's partition of r²SCAN's density in our DFT code, on VASP's structures and spins, in units of e. They are usually much smaller than formal charges.", "by_the_cell's_charge": {"+2": {"guest": 3.43, "atom_that_it_replaces": 1.69, "nearest_neighbours": [{"element": "F", "count": 6, "mean_charge": -0.87, "in_the_perfect_crystal": -0.85}]}, "0": {"guest": 1.79, "atom_that_it_replaces": 1.69, "nearest_neighbours": [{"element": "F", "count": 4, "mean_charge": -0.88, "in_the_perfect_crystal": -0.85}]}, "−1": {"guest": 1.02, "atom_that_it_replaces": 1.69, "nearest_neighbours": [{"element": "F", "count": 2, "mean_charge": -0.9, "in_the_perfect_crystal": -0.85}]}, "−3": {"guest": -0.5, "atom_that_it_replaces": 1.69, "nearest_neighbours": [{"element": "F", "count": 2, "mean_charge": -0.87, "in_the_perfect_crystal": -0.85}]}, "−4": {"guest": -1.14, "atom_that_it_replaces": 1.69, "nearest_neighbours": [{"element": "F", "count": 2, "mean_charge": -0.86, "in_the_perfect_crystal": -0.85}]}}}, "second_code": {"method": "Our DFT code repeated the stable states in r²SCAN as single points on VASP's structures and spins, with its own PAW files and its own energies of the elements. It then searched each for a lower electronic state, with the spin free and the atoms held. The structures, the band edges, any change in a larger supercell and any hydrogen-like estimate are taken from the first calculation, so those aren't checked.", "levels_above_valence_band": {"(+2/0)": {"VASP_eV": 6.08, "dft_eV": 6.22, "difference_as_percent_of_the_gap": 1.5}, "(0/−1)": {"VASP_eV": 7.8, "dft_eV": 7.75, "difference_as_percent_of_the_gap": -0.5}, "(−3/−4)": {"VASP_eV": 9.19, "dft_eV": 9.12, "difference_as_percent_of_the_gap": -0.7}}, "formation_energy_from_the_elements_in_mid_gap": {"VASP_eV": 4.98, "dft_eV": 4.64, "difference_as_percent": -6.8}, "search_by_charge": {"+2": "It found no state more than 0.05 eV lower.", "0": "It found no state more than 0.05 eV lower.", "−1": "It found no state more than 0.05 eV lower.", "−3": "It found no state more than 0.05 eV lower.", "−4": "It found no state more than 0.05 eV lower."}}, "g0w0": {"method": "Our DFT code ran G₀W₀ from r²SCAN, without spin–orbit coupling, on the host's own cell, with a k-mesh of 4×4×4, and on the defect's closed shells, with the supercell's 60 sites and one k-point. A closed shell's quasiparticle gives the level with the atoms held, and our own code corrects that for the cell's size, taking its charge as a point. VASP's energy of the relaxation that follows is added where an electron leaves, and subtracted where one arrives. A level that takes several electrons at once is the mean of its steps. These levels weren't converged in the cell's size or checked against measurements, and a d or f level can depend strongly on the functional from which G₀W₀ starts.", "host's_gap_eV": 11.57, "levels": {"(+2/0)": {"r²SCAN's_level_as_percent_of_HSE06's_gap": 64, "G₀W₀'s_level_above_its_valence_band_eV": 7.53, "as_percent_of_its_gap": 65, "steps": [{"from_charge": 2, "to_charge": 1, "G₀W₀'s_level_with_the_atoms_held_eV": 10.93, "r²SCAN's_relaxation_energy_eV": 1.86, "change_in_a_larger_supercell_eV": -0.28}, {"from_charge": 0, "to_charge": 1, "G₀W₀'s_level_with_the_atoms_held_eV": 3.83, "r²SCAN's_relaxation_energy_eV": 2.55, "change_in_a_larger_supercell_eV": -0.1}]}, "(0/−1)": {"r²SCAN's_level_as_percent_of_HSE06's_gap": 83, "G₀W₀'s_level_above_its_valence_band_eV": 9.63, "as_percent_of_its_gap": 83, "steps": [{"from_charge": 0, "to_charge": -1, "G₀W₀'s_level_with_the_atoms_held_eV": 12.02, "r²SCAN's_relaxation_energy_eV": 2.4, "change_in_a_larger_supercell_eV": 0.01}]}, "(−3/−4)": {"r²SCAN's_level_as_percent_of_HSE06's_gap": 97, "G₀W₀'s_level_above_its_valence_band_eV": 10.86, "as_percent_of_its_gap": 94, "steps": [{"from_charge": -4, "to_charge": -3, "G₀W₀'s_level_with_the_atoms_held_eV": 9.57, "r²SCAN's_relaxation_energy_eV": 1.04, "change_in_a_larger_supercell_eV": 0.25}]}}}}, "HSE06": {"method": {"name": "HSE06 supercell at one k-point, with the atoms relaxed from where r²SCAN left them after a search in PBEsol, and corrected for its size, with r²SCAN's changes of energy in a larger supercell of 117 atoms", "program": "Our DFT code, after the semilocal runs in VASP 6.6.1, with our own scripts for the search, the relaxations and the size correction", "known_error": "As it's run here, against 18 measured levels of s and p elements on a site (13 in Si or Ge), this method was 0.08 eV off on average, or 9% of the gap (36% at worst), and mostly too high, where guessing mid-gap is 32% off. That passed our mark. The tests of the method as it's run here weren't blind: the calculation, and our rules for which values count, were refined after results on those cases had been seen, though nothing was fitted to them."}, "values": {"host_band_gap_eV": 9.44, "stable_charges": null, "transition_levels": [{"charges": "+2/0", "above_valence_band_eV": 6.32, "below_conduction_band_eV": 3.12}, {"charges": "0/-1", "above_valence_band_eV": 7.89, "below_conduction_band_eV": 1.56}, {"charges": "-1/-3", "above_valence_band_eV": null, "below_conduction_band_eV": null}, {"charges": "-3/-4", "above_valence_band_eV": 9.31, "below_conduction_band_eV": 0.13}], "capture_of_a_carrier": {"charge_before": -1, "captures": "hole", "zero_phonon_line_eV": 7.89, "relaxation_energy_eV": 2.47, "mean_phonon_energy_meV": 38, "huang_rhys_factor": 65.9, "classical_barrier_to_nonradiative_capture_eV": 2.96, "emission_peak_if_radiative_eV": 5.41, "emission_width_at_300_K_eV": 0.91}}}, "DD-RSH-CAM": {"method": {"name": "DD-RSH-CAM supercell at one k-point, with the atoms relaxed from where r²SCAN left them after a search in PBEsol, and corrected for its size, with r²SCAN's changes of energy in a larger supercell of 117 atoms", "program": "Our DFT code, after the semilocal runs in VASP 6.6.1, with our own scripts for the search, the relaxations and the size correction", "known_error": "As it's run here, against 16 measured levels of s and p elements on a site (13 in Si or Ge), this method was 0.10 eV off on average, or 10% of the gap (42% at worst), and mostly too high, where guessing mid-gap is 31% off. That passed our mark. It gave no value for 2 more. The tests of the method as it's run here weren't blind: the calculation, and our rules for which values count, were refined after results on those cases had been seen, though nothing was fitted to them."}, "values": {"host_band_gap_eV": 13.34, "stable_charges": null, "transition_levels": [{"charges": "+2/0", "above_valence_band_eV": 9.52, "below_conduction_band_eV": 3.82}, {"charges": "0/-1", "above_valence_band_eV": 10.57, "below_conduction_band_eV": 2.78}, {"charges": "-1/-3", "above_valence_band_eV": null, "below_conduction_band_eV": null}, {"charges": "-3/-4", "above_valence_band_eV": 12.17, "below_conduction_band_eV": 1.17}], "capture_of_a_carrier": {"charge_before": -1, "captures": "hole", "zero_phonon_line_eV": 10.57, "relaxation_energy_eV": 2.54, "mean_phonon_energy_meV": 39, "huang_rhys_factor": 64.3, "classical_barrier_to_nonradiative_capture_eV": 6.35, "emission_peak_if_radiative_eV": 8.03, "emission_width_at_300_K_eV": 0.93}}}}, "agreement": "This defect has no settled list of stable charges in r²SCAN, HSE06 or DD-RSH-CAM, so the functionals aren't compared on those, or on whether it has donor or acceptor levels. Of the levels that can be compared, (−3/−4) differs most: r²SCAN, HSE06 and DD-RSH-CAM put it 97%, 99% and 91% of the way up their gaps, and differ by 8% of the gap. Levels that aren't settled in r²SCAN, HSE06 and DD-RSH-CAM are left out of this comparison, and may differ more. These results aren't independent: the hybrids start from r²SCAN's structures and spins, or from each other's, and try no other charge, and r²SCAN takes HSE06's band edges.", "formation_energy_from_the_elements_in_mid_gap": {"about": "The guest comes from its element at 0 K, and any atom that it replaces returns to its own, so no compound limits their chemical potentials. The Fermi level is in the middle of HSE06's gap, and each method has its own lowest charge there. The elements have r²SCAN's structures and magnetic orders in each method, but for weak moments and moves worth under 0.05 eV, and any change that r²SCAN found in a larger supercell is added in each. Unless it's noted otherwise, the r²SCAN and rev-vdW-DF2 values are VASP's, shifted by our DFT code's difference from it on single points in r²SCAN. The HSE06 value comes from the same code and supercells as its levels, with no dispersion forces. The rev-vdW-DF2 value comes from single points in VASP on r²SCAN's structures and spins, at each charge within 0.5 eV of the lowest in r²SCAN. HSE06's and rev-vdW-DF2's formation energies haven't been checked against measurements. The shift of VASP's values is 0.34 eV downwards.", "r²SCAN": {"program": "VASP, shifted towards our DFT code", "charge": 2, "energy_eV": 4.64}, "HSE06": {"program": "our DFT code", "charge": 2, "energy_eV": 4.09, "by_charge_with_fermi_level_at_valence_band_top_eV": {"+2": -5.35, "0": 7.3, "−1": 15.19}}, "rev-vdW-DF2": {"program": "VASP, shifted towards our DFT code", "charge": 2, "energy_eV": 4.82}, "agreement": {"on_the_sign": "they agree", "spread_eV": 0.73, "spread_as_percent_of_the_mean_size": 16}}, "explaining_quantities": {"about": "These are for the first supercell, and the charges that came out stable, except those whose energy is only an estimate. Each functional relaxes from the last one's structure, and stops once it's predicted to gain under 8 meV more (16 in r²SCAN, after its first step), so distances may be a few hundredths of an Å off its own minimum, or still the last one's. One k-point can split bonds that should be equal, by as much as 6% for a soft centre in a narrow gap, and so a splitting of that size doesn't show a real distortion. A guest's move off its site may be false too. Orbitals are Kohn–Sham ones at the supercell's one k-point, which misses the band edges, and count from that functional's own valence-band top with no correction for the cell's charge, so they aren't transition levels. The nearest atoms needn't all be bonded.", "host_band_edges_on_r²SCAN's_structure_with_the_mean_potentials_aligned": {"r²SCAN": {"valence_band_top_eV": 0.0, "conduction_band_bottom_eV": 8.04}, "HSE06": {"valence_band_top_eV": -1.04, "conduction_band_bottom_eV": 8.41}}, "host_static_permittivity_in_r²SCAN_principal_values": [7.2, 7.2, 7.2], "r²SCAN": {"moments_and_shares": "within VASP's atomic spheres", "nearest_atoms_of_the_replaced_atom_Å": {"F": [2.35, 2.35, 2.35, 2.35, 2.35, 2.35, 2.35, 2.35]}, "by_charge": {"+2": {"is_settled": false, "nearest_atoms_Å": {"F": [1.68, 1.68, 1.68, 1.69, 1.75, 1.75, 3.16, 3.16]}, "guest_off_its_site_Å": 0.51, "largest_move_of_a_host_atom_Å": 1.02, "the_cell's_moment_μB": 0, "highest_filled_orbital": {"eV": 0.2, "percent_on_the_guest": 0}, "lowest_empty_orbital": {"eV": 8.29, "percent_on_the_guest": 7}}, "0": {"is_settled": false, "nearest_atoms_Å": {"F": [1.96, 1.98, 1.98, 2.01, 2.82, 2.83, 2.83, 2.84]}, "guest_off_its_site_Å": 0.41, "largest_move_of_a_host_atom_Å": 0.22, "the_cell's_moment_μB": 0, "highest_filled_orbital": {"eV": 3.21, "percent_on_the_guest": 50}, "lowest_empty_orbital": {"eV": 8.38, "percent_on_the_guest": 32}}, "-1": {"is_settled": false, "nearest_atoms_Å": {"F": [1.89, 1.89, 2.45, 2.46, 3.1, 3.1, 3.22, 3.22]}, "guest_off_its_site_Å": 0.86, "largest_move_of_a_host_atom_Å": 0.4, "the_cell's_moment_μB": 1, "moment_on_the_guest_μB": 0.26, "highest_filled_orbital": {"eV": 5.54, "percent_on_the_guest": 62}, "lowest_empty_orbital": {"eV": 7.46, "percent_on_the_guest": 52}}, "-3": {"is_settled": false, "nearest_atoms_Å": {"F": [2.19, 2.2, 3.31, 3.35], "Ca": [3.1, 3.11, 3.11, 3.12]}, "guest_off_its_site_Å": 1.13, "largest_move_of_a_host_atom_Å": 1.7, "the_cell's_moment_μB": 1, "moment_on_the_guest_μB": 0.25, "highest_filled_orbital": {"eV": 5.36, "percent_on_the_guest": 57}, "lowest_empty_orbital": {"eV": 6.88, "percent_on_the_guest": 53}}, "-4": {"is_settled": false, "nearest_atoms_Å": {"F": [2.31, 2.37, 3.45, 3.47], "Ca": [3.0, 3.01, 3.01, 3.02]}, "guest_off_its_site_Å": 1.19, "largest_move_of_a_host_atom_Å": 1.77, "the_cell's_moment_μB": 0, "highest_filled_orbital": {"eV": 6.11, "percent_on_the_guest": 57}, "lowest_empty_orbital": {"eV": 7.82, "percent_on_the_guest": 39}}}}, "HSE06": {"moments_and_shares": "Hirshfeld's and Voronoi's, in our DFT code", "nearest_atoms_of_the_replaced_atom_Å": {"F": [2.35, 2.35, 2.35, 2.35, 2.35, 2.35, 2.35, 2.35]}, "by_charge": {"+2": {"is_settled": false, "nearest_atoms_Å": {"F": [1.67, 1.67, 1.68, 1.68, 1.75, 1.75, 3.21, 3.21]}, "guest_off_its_site_Å": 0.53, "largest_move_of_a_host_atom_Å": 1.04, "the_cell's_moment_μB": 0, "highest_filled_orbital": {"eV": 0.13, "percent_on_the_guest": 0}, "lowest_empty_orbital": {"eV": 9.74, "percent_on_the_guest": 2}}, "0": {"is_settled": false, "nearest_atoms_Å": {"F": [1.94, 1.96, 1.97, 1.99, 2.85, 2.86, 2.86, 2.87]}, "guest_off_its_site_Å": 0.43, "largest_move_of_a_host_atom_Å": 0.24, "the_cell's_moment_μB": 0, "highest_filled_orbital": {"eV": 3.73, "percent_on_the_guest": 55}, "lowest_empty_orbital": {"eV": 9.88, "percent_on_the_guest": 15}}, "-1": {"is_settled": false, "nearest_atoms_Å": {"F": [1.87, 1.88, 2.47, 2.48, 3.12, 3.12, 3.22, 3.23]}, "guest_off_its_site_Å": 0.86, "largest_move_of_a_host_atom_Å": 0.42, "the_cell's_moment_μB": 1, "moment_on_the_guest_μB": 0.59, "highest_filled_orbital": {"eV": 6.19, "percent_on_the_guest": 60}, "lowest_empty_orbital": {"eV": 8.79, "percent_on_the_guest": 50}}, "-3": {"is_settled": false, "nearest_atoms_Å": {"F": [2.18, 2.2, 3.33, 3.37], "Ca": [3.09, 3.1, 3.1, 3.11]}, "guest_off_its_site_Å": 1.15, "largest_move_of_a_host_atom_Å": 1.68, "the_cell's_moment_μB": 1, "moment_on_the_guest_μB": 0.63, "highest_filled_orbital": {"eV": 6.12, "percent_on_the_guest": 57}, "lowest_empty_orbital": {"eV": 8.22, "percent_on_the_guest": 54}}, "-4": {"is_settled": false, "nearest_atoms_Å": {"F": [2.29, 2.35, 3.45, 3.48], "Ca": [3.0, 3.01, 3.02, 3.03]}, "guest_off_its_site_Å": 1.18, "largest_move_of_a_host_atom_Å": 1.72, "the_cell's_moment_μB": 0, "highest_filled_orbital": {"eV": 6.94, "percent_on_the_guest": 57}, "lowest_empty_orbital": {"eV": 9.37, "percent_on_the_guest": 34}}}}, "DD-RSH-CAM": {"moments_and_shares": "Hirshfeld's and Voronoi's, in our DFT code", "nearest_atoms_of_the_replaced_atom_Å": {"F": [2.35, 2.35, 2.35, 2.35, 2.35, 2.35, 2.35, 2.35]}, "by_charge": {"+2": {"is_settled": false, "nearest_atoms_Å": {"F": [1.64, 1.64, 1.66, 1.66, 1.71, 1.72, 3.26, 3.26]}, "guest_off_its_site_Å": 0.57, "largest_move_of_a_host_atom_Å": 1.09, "the_cell's_moment_μB": 0, "highest_filled_orbital": {"eV": 0.11, "percent_on_the_guest": 0}, "lowest_empty_orbital": {"eV": 13.65, "percent_on_the_guest": 1}}, "0": {"is_settled": false, "nearest_atoms_Å": {"F": [1.85, 1.87, 1.88, 1.9, 3.02, 3.03, 3.03, 3.04]}, "guest_off_its_site_Å": 0.53, "largest_move_of_a_host_atom_Å": 0.35, "the_cell's_moment_μB": 0, "highest_filled_orbital": {"eV": 5.51, "percent_on_the_guest": 63}, "lowest_empty_orbital": {"eV": 13.9, "percent_on_the_guest": 6}}, "-1": {"is_settled": false, "nearest_atoms_Å": {"F": [1.76, 1.76, 2.63, 2.64, 3.15, 3.15, 3.32], "Ca": [3.31]}, "guest_off_its_site_Å": 0.89, "largest_move_of_a_host_atom_Å": 0.55, "the_cell's_moment_μB": 1, "moment_on_the_guest_μB": 0.6, "highest_filled_orbital": {"eV": 7.65, "percent_on_the_guest": 62}, "lowest_empty_orbital": {"eV": 12.78, "percent_on_the_guest": 49}}, "-3": {"is_settled": false, "nearest_atoms_Å": {"F": [2.2, 2.22, 3.4, 3.42], "Ca": [3.1, 3.11, 3.13, 3.13]}, "guest_off_its_site_Å": 1.15, "largest_move_of_a_host_atom_Å": 1.62, "the_cell's_moment_μB": 1, "moment_on_the_guest_μB": 0.65, "highest_filled_orbital": {"eV": 7.79, "percent_on_the_guest": 60}, "lowest_empty_orbital": {"eV": 12.11, "percent_on_the_guest": 53}}, "-4": {"is_settled": false, "nearest_atoms_Å": {"F": [2.33, 2.41, 3.46, 3.5], "Ca": [3.04, 3.04, 3.05, 3.05]}, "guest_off_its_site_Å": 1.15, "largest_move_of_a_host_atom_Å": 1.67, "the_cell's_moment_μB": 0, "highest_filled_orbital": {"eV": 8.62, "percent_on_the_guest": 60}, "lowest_empty_orbital": {"eV": 13.13, "percent_on_the_guest": 35}}}}}, "structure": {"host": {"relaxed_in": "r²SCAN", "relaxed_by": "our DFT code", "cell": {"a": 5.438}, "sites": [["Ca", "4a", 0, 0, 0], ["F", "8c", 0.25, 0.25, 0.25]], "starting_structure": "a measured one from the Crystallography Open Database"}, "defect_in_r²SCAN": {"supercell_vectors_Å": [[-2.719, 5.438, 8.157], [8.157, 5.438, 2.719], [-8.157, 5.438, -2.719]], "the_16_nearest_atoms_from_the_guest_by_charge_Å": {"+2, not settled": [["F", 0.87, 1.12, -0.89], ["F", -0.85, 1.15, 0.88], ["F", -1.21, -0.25, -1.15], ["F", 1.2, -0.26, 1.15], ["F", 0.86, -1.22, -0.91], ["F", -0.88, -1.19, 0.93], ["F", 1.62, 2.22, 1.56], ["F", -1.6, 2.22, -1.58], ["Ca", -2.75, -2.32, 0.02], ["Ca", 2.77, -2.33, -0.04], ["Ca", -0.01, -2.35, 2.82], ["Ca", 0.03, -2.35, -2.84], ["F", -1.31, -3.37, -1.35], ["F", 1.32, -3.38, 1.33], ["Ca", -2.72, 0.61, -2.75], ["Ca", 2.73, 0.61, 2.74]], "0, not settled": [["F", 1.21, -1.22, -0.93], ["F", 1.22, 1.24, -0.94], ["F", -1.24, -1.23, -0.94], ["F", -1.25, 1.25, -0.94], ["F", 1.49, -1.47, 1.88], ["F", -1.51, -1.48, 1.88], ["F", 1.49, 1.49, 1.89], ["F", -1.51, 1.49, 1.88], ["Ca", 2.73, 0.01, -2.37], ["Ca", -2.76, 0.01, -2.34], ["Ca", -0.02, -2.76, -2.36], ["Ca", -0.02, 2.77, -2.36], ["Ca", 2.72, -2.71, 0.46], ["Ca", 2.72, 2.72, 0.46], ["Ca", -2.73, -2.73, 0.45], ["Ca", -2.73, 2.74, 0.45]], "-1, not settled": [["F", -1.31, -1.28, -0.45], ["F", 1.32, -1.28, -0.46], ["F", -1.64, 1.7, -0.65], ["F", 1.65, 1.7, -0.66], ["F", -1.51, -1.39, 2.33], ["F", 1.5, -1.37, 2.35], ["F", -1.52, 1.61, 2.33], ["F", 1.52, 1.61, 2.33], ["Ca", 0.02, -2.68, -1.94], ["Ca", -2.74, 0.15, -1.89], ["Ca", 2.74, 0.15, -1.92], ["Ca", 0.01, 2.82, -1.86], ["F", -1.38, -1.28, -3.2], ["F", 1.37, -1.28, -3.21], ["F", -1.38, 1.46, -3.29], ["F", 1.35, 1.47, -3.29]], "-3, not settled": [["F", -0.37, -1.49, -1.55], ["F", -0.36, 1.52, 1.55], ["Ca", -1.62, -2.64, 0.09], ["Ca", -1.61, 0.12, -2.65], ["Ca", -1.6, -0.08, 2.67], ["Ca", -1.58, 2.68, -0.12], ["F", 2.58, -1.44, -1.49], ["F", 2.6, 1.5, 1.49], ["F", 2.62, -1.49, 1.55], ["F", 2.64, 1.58, -1.53], ["F", -1.23, -2.31, 2.35], ["F", -1.18, 2.34, -2.35], ["F", -3.03, -1.32, -1.33], ["F", -3.01, 1.38, 1.37], ["F", -3.2, -1.3, 1.34], ["F", -3.19, 1.37, -1.31]], "-4, not settled": [["F", -0.38, 1.61, 1.61], ["F", -0.4, -1.63, -1.67], ["Ca", -1.58, -2.55, 0.08], ["Ca", -1.56, -0.09, 2.57], ["Ca", -1.56, 0.12, -2.58], ["Ca", -1.53, 2.6, -0.14], ["F", 2.7, -1.48, -1.57], ["F", 2.72, 1.53, 1.52], ["F", -1.23, -2.34, 2.36], ["F", 2.76, -1.55, 1.59], ["F", -1.18, 2.37, -2.41], ["F", -3.06, -1.33, -1.37], ["F", -3.03, 1.39, 1.36], ["F", 2.78, 1.64, -1.62], ["F", -3.22, -1.32, 1.34], ["F", -3.2, 1.39, -1.35]]}}}, "notes": {"on all the methods": ["Charges from +2 to −4 were calculated, in a supercell of 60 atoms whose images lie 10.2 Å apart. There, at one mean-value k-point, away from Γ, VASP relaxed 92 defect structures with PBEsol, and then, with r²SCAN, the best at each charge that the defect held. A relaxation stops, often at its first step in the second functional, once it is predicted to gain under 4 meV more in the first or 8 meV in the second (16 after its first step), and that gain is counted. One that runs out of steps may have up to 50 meV left. The size correction (after Kumagai and Oba) uses a static permittivity of 7.2. Of the structures in PBEsol, 48 began from random distortions, at charges of +2, 0, −1, −2, −3 and −4. Where PBEsol left other forms near the best there, the lowest few were relaxed in r²SCAN too. Last, 15 in PBEsol began from the best structure of a nearby charge. That stage, with its finds carried to nearby charges, lowered the first supercell's own state by 0.45 eV at +2. Since the first supercell's size can decide between close structures, four more of them, at charges of −3 and −4, were relaxed in r²SCAN in a larger one too. No clearly lower state came of that.", "Only the nearest neighbours are listed, so longer bonds may be left out.", "Every value leaves out spin–orbit coupling, which in r²SCAN hardly changes the host's gap.", "The host was relaxed with its symmetry kept. On a coarser k-mesh that both codes took, VASP's gap with the supercell's PAW files differs from our DFT code's in HSE06 by −0.006 eV (−0.1%), and in DD-RSH-CAM by −0.030 eV (−0.2%).", "DD-RSH-CAM's share of exact exchange comes from the electronic permittivity in r²SCAN, and wasn't made self-consistent. Fitted to the screening in the random-phase approximation on r²SCAN's bands, its inverse range is 1.51 Å⁻¹.", "The search can still miss a lower structure. In 91 settled defects of a random sample, twelve further random starting structures at each charge that they held lowered the least energy at some Fermi level by over 0.1 eV in 11, in r²SCAN's first supercell. The median of those falls was 0.4 eV (17% of the gap), and the largest 1.9 eV. Counting unstable charges too, 27 of 424 states fell by over 0.1 eV. This record's values include no such further random structures.", "At a charge of +2, the stage with random starts replaced the search's earlier state, for a gain of under 0.5 eV. That earlier state didn't go on to any larger supercell or hybrid, where it could be the lower. ", "To scale any error here, 0.1 eV is 1.1% of this crystal's gap in HSE06. The tests and other runs of ours that the methods' notes cite mostly used earlier builds of the programs."], "on r²SCAN": ["Aligned by the mean electrostatic potential, HSE06's valence-band top lies 1.04 eV below r²SCAN's, and its conduction-band bottom 0.37 eV above r²SCAN's, whose gap is 8.04 eV with the supercell's settings. Unless it is said below, a deep level stays put while those edges move, so its depth changes by that edge's shift.", "With r²SCAN, VASP also relaxed the states that are stable or nearly so in a larger supercell, of 117 atoms whose images lie 12.8 Å apart, and corrected them likewise. That changed their energies by +0.39 eV at +2, +0.11 eV at +1, +0.01 eV at 0, +0.01 eV at −1, +0.01 eV at −2, +0.06 eV at −3 and +0.31 eV at −4. The results include those changes, while the structures and the relaxation that follows a capture are the first cell's. Any other charge takes the change of the nearest one that was repeated. Counting from the valence-band top, the first cell alone gave (+2/0) at 6.28 eV; (0/−1) at 7.79 eV; (−1/−3) at 8.13 eV; (−3/−4) at 8.94 eV. Not all of that is settled. A still larger cell might move (+2/0), (−3/−4) and the formation energy by up to as much again, either way.", "The level (+2/0) takes more than one electron at once (negative U), and there the charge +1 lies 0.95 eV higher.", "At a charge of +2, it has 6 F at 1.68 to 1.75 Å, where Ca had 8 F at 2.35 Å (of which 2 F are now 3.16 Å away), and lies 0.5 Å off the site, and 3 F atoms have moved 0.8 to 1.0 Å off their sites. At a charge of 0, it has 4 F at 1.96 to 2.01 Å, where Ca had 8 F at 2.35 Å (of which 4 F are now 2.83 Å away), and lies 0.4 Å off the site. At a charge of −1, with one unpaired electron and 64% of the atoms' spin on one Si, it has 4 F at 1.89 to 2.46 Å, where Ca had 8 F at 2.35 Å (of which 4 F are now 3.10 to 3.22 Å away), and lies 0.9 Å off the site. At a charge of −3, with one unpaired electron and 70% of the atoms' spin on one Si, it has 2 F at 2.19 Å, where Ca had 8 F at 2.35 Å (of which 6 F are now 3.31 to 3.52 Å away), and lies 1.1 Å off the site, and 2 F atoms have moved 1.7 Å away from the defect's site. At a charge of −4, it has 2 F at 2.31 to 2.37 Å, where Ca had 8 F at 2.35 Å (of which 6 F are now 3.45 to 3.61 Å away), and lies 1.2 Å off the site, and 2 F atoms have moved 1.8 Å away from the defect's site.", "At a charge of −1 the defect can capture a hole from the valence-band top, which frees 7.80 eV. The atoms then move, by 4.7 amu^½ Å in mass-weighted distance, and give 2.39 eV to phonons, so the emission peaks at 5.41 eV. Of that relaxation, 0.66 eV is the correction for the cell's size, mostly for the ions' polarisation beyond it. The motion and its forces are only those within the cell. By the forces that set off that motion, the phonons' mean energy is 36 meV, and so the Huang–Rhys factor is 67. That makes the band 0.69 eV wide at half its height in the cold, and 0.89 eV at 300 K. The two states' parabolas cross 3.1 eV up, which is the classical barrier to capture without light. Any error in HSE06's gap passes into these energies. Stiff modes rule the phonons' mean energy, so the Huang–Rhys factor is a lower bound. The hole is taken from its band's edge, though by this method it first traps itself in this crystal, by 1.76 eV, which would lower the zero-phonon line by as much. In our tests of an earlier version of this method in GaN, emission peaks were 0.15 to 0.9 eV too low, or 4 to 26% of its gap.", "That near the conduction-band bottom, and at so high a charge, (−3/−4) may not lie in the gap at all, given the error of the correction for the cell's size. The search stops at a charge of −4, though the defect may have room for more electrons. So a level may be missing, and the formation energy too high where the Fermi level is high.", "The closed shell at a charge of −2 came out unstable beside a stable open one, from whose structure it may not have been started. So a lower form or spin of it may have been missed, and its energy and levels aren't settled.", "These numbers aren't settled, and are only for information. The charges that came out stable are +2, 0, −1, −3 and −4. With the Fermi level at the valence-band top, the formation energy came out at 19.65 eV at a charge of −2. Counted from the valence-band top, the runs put the level (−1/−3) at 8.16 eV.", "F₂ is taken as no richer than at 1000 K and 1 bar, and all else is at 0 K. With the Fermi level less than 4.40 eV above the valence-band top, or less than 0.28 eV below the conduction-band bottom, its energy is below zero, so it would form until it had pushed the Fermi level back.", "The size correction reaches 3.7 eV in the first supercell, so the energy at a charge of −3 and −4 is less sure. The level (−3/−4) lies inside r²SCAN's own conduction band, and would leave the gap if it moved with that edge to HSE06's. Its structure at a charge of −2 isn't described here, and may differ by bonds that are broken or made. HSE06 often makes so wide a gap too narrow, by a few tenths of an eV or, in the widest, by over 2 eV, so levels may lie further from one edge or both than is given, and one just inside the true gap may be missed. The edges' error also passes into the formation energies of charged states, and of those with a shallow or localised carrier.", "The chemical potentials rest on energies at 0 K in r²SCAN, by our DFT code, of the elements, the host and any competing phases, each relaxed within its symmetry and searched for lower magnetic states in small cells. Those phases were picked from lists of known and predicted crystals by earlier calculations and learned potentials' estimates, so one may have been missed. Unmeasured cells that seem to be only the host with a little of the guest weren't counted.", "The potentials depend on a compound of which our lists have no measured structure. If it isn't really so stable, the defect would usually cost less."], "on HSE06": ["Our DFT code then relaxed the perfect cell and seven of the defect's structures in HSE06, on the same lattice. The perfect cell's atoms hardly moved. The valence-band top is the perfect cell's highest level, moved by HSE06's step from its k-point to the true top, and the gap of 9.4 eV is HSE06's by our DFT code.", "The study in r²SCAN has these doubts. The closed shell at a charge of −2 came out unstable beside a stable open one, from whose structure it may not have been started. So a lower form or spin of it may have been missed, and its energy and levels aren't settled. The hybrid started only from its structures, so a level beside a charge of −2 isn't settled here either.", "At each structure's end our DFT code searched for a lower electronic state, with the net spin free. The atoms were held in that search, so it can miss a state that is lower only once they have moved. For the states that count it found none more than 0.03 eV lower.", "With r²SCAN, VASP also relaxed the states that are stable or nearly so in a larger supercell, of 117 atoms whose images lie 12.8 Å apart, and corrected them likewise. That changed their energies by +0.39 eV at +2, +0.11 eV at +1, +0.01 eV at 0, +0.01 eV at −1, +0.01 eV at −2, +0.06 eV at −3 and +0.31 eV at −4. HSE06 wasn't run in that cell, and its energies at those charges are given the same changes. A still larger cell might move a level by up to as much again, either way. Any other charge takes the change of the nearest one that was repeated.", "As the Fermi level rises through the gap, the defect's charge seems to go from +2 to 0, then −1, then −3, then −4. (+2/0) lies 6.32 eV above the valence-band top and 3.12 eV below the conduction-band bottom. It takes more than one electron at once (negative U), and there the charge +1 lies 1.13 eV higher. (0/−1) lies 7.89 eV above the valence-band top and 1.56 eV below the conduction-band bottom. (−1/−3) isn't settled, and came out 8.31 eV above the valence-band top and 1.13 eV below the conduction-band bottom. It takes more than one electron at once (negative U), and there the charge −2 lies 0.13 eV higher. (−3/−4) lies 9.31 eV above the valence-band top and 0.13 eV below the conduction-band bottom.", "Counting from the valence-band top, the study from r²SCAN's energies, in the same gap, has (+2/0) at 6.08 eV; (0/−1) at 7.80 eV; (−1/−3) at 8.16 eV; (−3/−4) at 9.19 eV. Not all of that study's levels are settled.", "At a charge of +2, it has 6 F at 1.67 to 1.75 Å, where Ca had 8 F at 2.35 Å (of which 2 F are now 3.21 Å away), and lies 0.5 Å off the site, and 3 F atoms have moved 0.8 to 1.0 Å off their sites. At a charge of 0, it has 4 F at 1.94 to 1.99 Å, where Ca had 8 F at 2.35 Å (of which 4 F are now 2.86 Å away), and lies 0.4 Å off the site. At a charge of −1, with one unpaired electron and 59% of the atoms' spin on one Si, it has 4 F at 1.87 to 2.48 Å, where Ca had 8 F at 2.35 Å (of which 4 F are now 3.12 to 3.23 Å away), and lies 0.9 Å off the site. At a charge of −3, with one unpaired electron and 63% of the atoms' spin on one Si, it has 2 F at 2.19 Å, where Ca had 8 F at 2.35 Å (of which 6 F are now 3.33 to 3.50 Å away), and lies 1.1 Å off the site, and 2 F atoms have moved 1.7 Å away from the defect's site. At a charge of −4, it has 2 F at 2.29 to 2.35 Å, where Ca had 8 F at 2.35 Å (of which 6 F are now 3.45 to 3.58 Å away), and lies 1.2 Å off the site, and 2 F atoms have moved 1.7 Å away from the defect's site.", "The defect's own relaxation in HSE06 gained 0.03 eV at +2, 0.03 eV at +1, 0.02 eV at 0, 0.03 eV at −1, 0.02 eV at −2, 0.03 eV at −3 and 0.03 eV at −4.", "At a charge of −1 the defect can capture a hole from the valence-band top, which frees 7.89 eV. The atoms then move, by 4.8 amu^½ Å in mass-weighted distance, and give 2.47 eV to phonons, so the emission peaks at 5.41 eV. Of that relaxation, 0.67 eV is the correction for the cell's size, mostly for the ions' polarisation beyond it. The motion and its forces are only those within the cell. By the forces that set off that motion, the phonons' mean energy is 38 meV, and so the Huang–Rhys factor is 66. That makes the band 0.72 eV wide at half its height in the cold, and 0.91 eV at 300 K. The two states' parabolas cross 3.0 eV up, which is the classical barrier to capture without light. Any error in HSE06's gap passes into these energies. Stiff modes rule the phonons' mean energy, so the Huang–Rhys factor is a lower bound. This hybrid's light, as it's calculated here, wasn't checked against measurement.", "That near the conduction-band bottom, and at so high a charge, (−3/−4) may not lie in the gap at all, given the error of the correction for the cell's size. The search stops at a charge of −4, though the defect may have room for more electrons. So a level may be missing where the Fermi level is high.", "HSE06 often makes so wide a gap too narrow, by a few tenths of an eV or, in the widest, by over 2 eV, so levels may lie further from one edge or both than is given, and one just inside the true gap may be missed."], "on DD-RSH-CAM": ["Our DFT code then relaxed the perfect cell and seven of the defect's structures in DD-RSH-CAM, on the same lattice. The perfect cell's atoms hardly moved. The valence-band top is the perfect cell's highest level, moved by DD-RSH-CAM's step from its k-point to the true top, and the gap of 13.3 eV is DD-RSH-CAM's by our DFT code. DD-RSH-CAM's share of exact exchange falls from 100% at short range to 46% at long range, which is the inverse of the crystal's electronic permittivity, and is half way between at 0.3 Å.", "The study in r²SCAN has these doubts. The closed shell at a charge of −2 came out unstable beside a stable open one, from whose structure it may not have been started. So a lower form or spin of it may have been missed, and its energy and levels aren't settled. The hybrid started only from its structures, so a level beside a charge of −2 isn't settled here either.", "At each structure's end our DFT code searched for a lower electronic state, with the net spin free. The atoms were held in that search, so it can miss a state that is lower only once they have moved. For the states that count it found none more than 0.03 eV lower.", "With r²SCAN, VASP also relaxed the states that are stable or nearly so in a larger supercell, of 117 atoms whose images lie 12.8 Å apart, and corrected them likewise. That changed their energies by +0.39 eV at +2, +0.11 eV at +1, +0.01 eV at 0, +0.01 eV at −1, +0.01 eV at −2, +0.06 eV at −3 and +0.31 eV at −4. DD-RSH-CAM wasn't run in that cell, and its energies at those charges are given the same changes. A still larger cell might move a level by up to as much again, either way. Any other charge takes the change of the nearest one that was repeated.", "As the Fermi level rises through the gap, the defect's charge seems to go from +2 to 0, then −1, then −3, then −4. (+2/0) lies 9.52 eV above the valence-band top and 3.82 eV below the conduction-band bottom. It takes more than one electron at once (negative U), and there the charge +1 lies 1.26 eV higher. (0/−1) lies 10.57 eV above the valence-band top and 2.78 eV below the conduction-band bottom. (−1/−3) isn't settled, and came out 11.15 eV above the valence-band top and 2.20 eV below the conduction-band bottom. It takes more than one electron at once (negative U), and there the charge −2 lies 0.27 eV higher. (−3/−4) lies 12.17 eV above the valence-band top and 1.17 eV below the conduction-band bottom.", "Counting from the valence-band top, the study from r²SCAN's energies, in HSE06's gap of 9.4 eV, has (+2/0) at 6.08 eV; (0/−1) at 7.80 eV; (−1/−3) at 8.16 eV; (−3/−4) at 9.19 eV. That puts (+2/0) 3.36 eV, (0/−1) 1.65 eV, (−1/−3) 1.28 eV and (−3/−4) 0.26 eV below HSE06's conduction-band bottom. Not all of that study's levels are settled.", "At a charge of +2, it has 6 F at 1.64 to 1.72 Å, where Ca had 8 F at 2.35 Å (of which 2 F are now 3.26 Å away), and lies 0.6 Å off the site, and 3 F atoms have moved 0.8 to 1.1 Å off their sites. At a charge of 0, it has 4 F at 1.85 to 1.90 Å, where Ca had 8 F at 2.35 Å (of which 4 F are now 3.03 Å away), and lies 0.5 Å off the site. At a charge of −1, with one unpaired electron and 60% of the atoms' spin on one Si, it has 2 F at 1.76 Å, where Ca had 8 F at 2.35 Å (of which 6 F are now 2.63 to 3.33 Å away), and lies 0.9 Å off the site. At a charge of −3, with one unpaired electron and 65% of the atoms' spin on one Si, it has 2 F at 2.21 Å, where Ca had 8 F at 2.35 Å (of which 6 F are now 3.40 to 3.52 Å away), and lies 1.1 Å off the site, and 2 F atoms have moved 1.6 Å away from the defect's site. At a charge of −4, it has 2 F at 2.33 to 2.41 Å, where Ca had 8 F at 2.35 Å (of which 6 F are now 3.46 to 3.67 Å away), and lies 1.2 Å off the site, and 2 F atoms have moved 1.7 Å away from the defect's site.", "The defect's own relaxation in DD-RSH-CAM gained 0.15 eV at +2, 0.16 eV at +1, 0.20 eV at 0, 0.17 eV at −1, 0.06 eV at −2, 0.09 eV at −3 and 0.09 eV at −4.", "At a charge of −1 the defect can capture a hole from the valence-band top, which frees 10.57 eV. The atoms then move, by 5.9 amu^½ Å in mass-weighted distance, and give 2.54 eV to phonons, so the emission peaks at 8.03 eV. Of that relaxation, 0.69 eV is the correction for the cell's size, mostly for the ions' polarisation beyond it. The motion and its forces are only those within the cell. By the forces that set off that motion, the phonons' mean energy is 39 meV, and so the Huang–Rhys factor is 64. That makes the band 0.74 eV wide at half its height in the cold, and 0.93 eV at 300 K. The two states' parabolas cross 6.4 eV up, which is the classical barrier to capture without light. Any error in DD-RSH-CAM's gap passes into these energies. Stiff modes rule the phonons' mean energy, so the Huang–Rhys factor is a lower bound. This hybrid's light, as it's calculated here, wasn't checked against measurement.", "The search stops at a charge of −4, though the defect may have room for more electrons. So a level may be missing where the Fermi level is high.", "In our tests on seven alkali halides, DD-RSH-CAM's gap was within 0.45 eV of the measured one in five, and 0.8 and 1.3 eV too wide in the two fluorides. So this gap may be too wide, and levels may lie nearer one edge or both than is given."]}, "run_times": ["HSE06 single point, with a search for lower states, in our DFT code, 2 runs (60 atoms): 178 to 194 s each on 8 vCPUs (AMD EPYC, Intel Xeon).", "HSE06 relaxation, with a search for lower states, in our DFT code, 8 runs (60 atoms): 82 to 1,347 s each on 8 vCPUs (AMD EPYC, Intel Xeon).", "HSE06 band edges of the host in our DFT code (3 atoms): 7 s on 16 vCPUs (AMD EPYC).", "DD-RSH-CAM single point, with a search for lower states, in our DFT code, 2 runs (60 atoms): 261 to 270 s each on 8 vCPUs (AMD EPYC, Intel Xeon).", "DD-RSH-CAM relaxation, with a search for lower states, in our DFT code, 8 runs (60 atoms): 139 to 2,039 s each on 8 vCPUs (AMD EPYC, Intel Xeon).", "DD-RSH-CAM band edges of the host in our DFT code (3 atoms): 8 s on 16 vCPUs (AMD EPYC).", "HSE06 single point of a reference in our DFT code, 2 runs (1 to 2 atoms): 11 to 13 s each on 8 vCPUs (AMD EPYC).", "r²SCAN single point, with a search for lower states, in our DFT code, 6 runs (60 atoms): 30 to 183 s each on 8 vCPUs (AMD EPYC, Intel Xeon).", "r²SCAN single point of a reference in our DFT code, 2 runs (1 to 2 atoms): 2 to 3 s each on 8 vCPUs (AMD EPYC).", "G₀W₀ of the host in our DFT code (3 atoms): 6 s on 16 vCPUs (AMD EPYC).", "G₀W₀ of a doped supercell in our DFT code, 4 runs (60 atoms): 70 to 228 s each on 16 vCPUs (Intel Xeon)."]}